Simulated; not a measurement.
{"formula": "C7H9BrClNO4", "space_group": "P-1", "property": "Bader charges", "method": {"name": "r²SCAN+rVV10, with Bader's analysis of the density", "program": "our DFT code", "known_error": "In our tests on over 100 crystals, our DFT code's and VASP's mean charges of an element differed by 0.01 e in the median, and by about 0.3 e at most, in perchlorates, where our DFT code's match a calculation with all the electrons."}, "notes": ["Sites are numbered by element in the order of the structure's list, and are given only where an element's atoms differ by 0.05 e or more.", "A Bader charge is not an oxidation state: in a salt it's usually smaller, and in an alloy it also counts how the atoms share the space.", "Our own script averages the atoms' charges, and gives any maximum of the density on a bond between two like atoms of a non-metal or metalloid to those atoms.", "The remaining notes are on the crystal's structure and ground state.", "In a crystal of molecules, the gap in r²SCAN+rVV10 was typically 35 to 45% narrower than by G₀W₀ in our tests."], "structure": {"cell": {"a": 4.838, "b": 6.668, "c": 15.793, "alpha": 99.02, "beta": 96.03, "gamma": 102.65}, "sites": [["C", "2i", 0.0241, 0.2682, 0.2016], ["C", "2i", 0.0102, 0.8866, 0.673], ["C", "2i", 0.0825, 0.1173, 0.2469], ["C", "2i", 0.1167, 0.5836, 0.7656], ["C", "2i", 0.1581, 0.7417, 0.6412], ["C", "2i", 0.2135, 0.5854, 0.6854], ["C", "2i", 0.3698, 0.428, 0.6502], ["H", "2i", 0.0317, -0.0022, 0.3644], ["H", "2i", 0.0664, 0.7369, 0.9302], ["H", "2i", 0.157, 0.4667, 0.8029], ["H", "2i", 0.1945, 0.0036, 0.2202], ["H", "2i", 0.1939, 0.1464, 0.096], ["H", "2i", 0.2555, 0.408, 0.1147], ["H", "2i", 0.2525, 0.3338, 0.5887], ["H", "2i", 0.3991, 0.3254, 0.6959], ["H", "2i", 0.4206, 0.4943, 0.3635], ["O", "2i", 0.1786, 0.1917, 0.9345], ["O", "2i", 0.3434, 0.6647, 0.9975], ["O", "2i", 0.4609, 0.6807, 0.1478], ["O", "2i", 0.4688, 0.9928, 0.0942], ["N", "2i", 0.1072, 0.2706, 0.1154], ["Br", "2i", 0.2966, 0.7639, 0.534], ["Cl", "2i", 0.4758, 0.2131, 0.9243]], "relaxed_in": "r²SCAN+rVV10", "starting_structure": "a measured one from the Crystallography Open Database"}, "values": {"mean_charges_e": {"C": 0.03, "H": 0.22, "O": -1.06, "N": -1.18, "Br": -0.09, "Cl": 3.35}, "charges_of_unlike_sites_e": {"C1": 0.25, "C2": 0.02, "C3": 0.01, "C4": -0.01, "C5": -0.12, "C6": 0.04, "C7": -0.02, "H1": 0.08, "H2": 0.52, "H3": 0.1, "H4": 0.11, "H5": 0.52, "H6": 0.51, "H7": 0.04, "H8": 0.05, "H9": 0.05}, "mean_basin_volumes_Å3": {"C": 10.4, "H": 5.1, "O": 15.7, "N": 12.5, "Br": 37.0, "Cl": 5.2}}, "ground_state": {"method": "r²SCAN+rVV10", "program": "our DFT code", "energy_above_hull_meV_per_atom": 539, "magnetic_order": "none"}, "notes_on_the_results": {"notes": ["The basins leave out 2% of the cell, where the density is under 0.001 electrons per bohr³.", "The remaining notes are on the crystal's structure and ground state.", "Its volume ends 7% smaller than in the measured structure from which it began. The calculation leaves out thermal and zero-point expansion."]}, "run_times": {"this_property": ["Our DFT code, r²SCAN+rVV10 single point with Bader charges (46 atoms, 96 k-points): 39 s on 16 vCPUs (Intel Xeon)."]}}